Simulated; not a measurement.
{"material": "amorphous Ge₃₆Se₃₆Te₂₈", "family": "infrared chalcogenide glasses", "design": {"base": "Te", "second": "Ge", "second_percent": 36, "third": "Se", "third_percent": 36, "fourth": null, "fourth_percent": 0}, "nominal_atomic_percent": {"Ge": 36.0, "Se": 36.0, "Te": 28.0}, "method": "One cell of this glass, which learned potentials quenched from the melt and DFT then relaxed. One cell's values scatter about the glass's. The melts were cooled under a load, which was chosen to bring six trial glasses near their measured densities. So fast a quench leaves more disorder than a real glass has, and the composition may really crystallise or unmix. VASP then calculated the cells in r²SCAN+rVV10 at one k-point, without spin. A cell counts as relaxed if no force is over 0.15 eV/Å. A learned potential proposes how the ions follow a strain or a field, and directions in which it slides are pinned. That can leave one cell's modulus a fifth too high. The moduli are Voigt's averages, an upper bound. Neighbours are counted within 0.4 Å of the sum of their covalent radii but not across four-membered rings, and their means are over the atoms. The mean bond length averages each kind of bond's median. The formation energy is from the elements' crystals and molecules, whose runs had their own cutoff and k-meshes, with no correction. The electrons' responses are plain r²SCAN's. The spectrum is of independent electrons on a finer mesh, with the empty bands raised by HSE06's shift. Tauc's line is fitted where α is 100,000 to 400,000 per cm. The index is at 1550 nm, from that spectrum alone. The index leaves out the defects' absorption, below the Tauc gap or under 0.25 eV in r²SCAN. A nearly gapless cell's index can be a fifth from the others'.", "check_against_measurements": {"summary": "Against measurements on chalcogenide films and glasses, this method's mean error, and its root-mean-square error in a change, were: density 3% low and 4% (32 cases, and 1 with no value); Young's modulus 14% low and 20% (32 cases); index 7% high and 11% (18 cases); dielectric constant κ 4% high and 24% (8 cases, and 2 with no value); Tauc gap 22% low and 29% (27 cases). Over amorphous materials of all sorts, they were 1% high and 2% for 50 bond lengths, and 1% high and 13% for 53 coordination numbers. Between like materials the Tauc gap did no better than predicting no change. There were too few cases to judge dielectric constant κ. No formation energy or thermal conductivity was compared.", "properties": {"density": {"bar": "met", "least_change_taken_as_resolved": "10%"}, "Young's modulus": {"bar": "missed, with an error in a change of 20%, against a bar of 13% and 44% for predicting no change", "least_change_taken_as_resolved": "22%"}, "refractive index": {"bar": "missed, with an error in a change of 11%, against a bar of 3.5% and 22% for predicting no change", "least_change_taken_as_resolved": "13%"}, "mean bond length": {"bar": "missed, with an error in a change of 2.7% among films, against a bar of 2% and 22% for predicting no change", "least_change_taken_as_resolved": "4%"}, "mean coordination number": {"bar": "missed, with an error in a change of 13% (15% among films), against a bar of 10% and 69% for predicting no change", "least_change_taken_as_resolved": "17%"}}, "failed": {"Tauc gap, between like materials": "an error in a change of 29%, against a bar of 9% and 24% for predicting no change"}}, "atoms_in_the_cell": {"Ge": 36, "Se": 36, "Te": 28}, "density_g_per_cm3": 4.857, "youngs_modulus_gpa": 21.753, "mean_coordination": 2.7, "mean_bond_length_angstrom": 2.507, "formation_energy_ev_per_atom": -0.096, "static_dielectric_constant": 14.881, "refractive_index": 3.232, "tauc_gap_ev": 0.757, "bulk_modulus_gpa": 15.75, "shear_modulus_gpa": 8.566, "electronic_dielectric_constant": 9.625, "hse06_gap_between_levels_at_gamma_ev": 1.273, "failures": [], "structure_from_the_learned_potential": {"cubic_cell_side_angstrom": 14.551, "positions_angstrom": {"Ge": [[10.455, 5.328, 5.433], [7.901, 11.956, 8.457], [11.3, 2.71, 11.863], [10.853, 10.996, 12.659], [13.456, 1.301, 5.938], [9.245, 14.096, 1.311], [5.312, 13.545, 6.102], [1.471, 6.847, 12.548], [13.84, 12.782, 4.356], [6.393, 10.04, 8.103], [14.096, 0.816, 10.359], [13.788, 12.736, 7.885], [12.363, 1.621, 0.486], [3.221, 4.65, 0.844], [7.748, 3.458, 10.949], [5.134, 4.958, 8.831], [9.714, 7.814, 14.384], [5.082, 7.754, 1.379], [3.925, 2.256, 3.683], [1.313, 5.408, 9.177], [3.651, 11.815, 9.366], [2.56, 5.642, 2.99], [10.064, 0.483, 11.588], [8.048, 7.377, 8.033], [7.351, 7.007, 1.991], [6.208, 0.194, 10.131], [14.188, 9.937, 5.927], [10.641, 9.602, 6.975], [2.248, 13.434, 2.208], [12.968, 8.925, 13.808], [8.161, 11.318, 2.398], [10.096, 2.429, 3.404], [2.39, 10.414, 13.518], [5.544, 6.378, 5.258], [4.621, 11.429, 2.078], [14.244, 6.369, 5.368]], "Se": [[13.527, 3.033, 10.968], [12.065, 7.201, 5.192], [0.695, 8.443, 14.348], [8.337, 1.653, 1.944], [7.313, 8.82, 6.236], [10.338, 7.414, 8.276], [0.985, 11.917, 6.124], [7.221, 5.438, 3.709], [10.799, 4.633, 3.068], [7.674, 12.521, 0.384], [5.275, 9.906, 0.347], [4.451, 2.652, 1.35], [12.95, 10.481, 4.018], [3.539, 7.838, 3.189], [11.372, 3.542, 14.154], [4.169, 10.515, 7.436], [12.979, 9.87, 7.938], [5.966, 5.037, 11.052], [4.341, 14.093, 8.656], [11.88, 6.897, 14.38], [7.625, 1.86, 9.151], [9.042, 9.249, 12.73], [8.267, 5.947, 0.072], [10.022, 11.147, 8.896], [6.226, 11.219, 3.814], [12.168, 13.679, 6.079], [11.965, 10.686, 0.4], [3.515, 4.412, 4.799], [7.713, 13.481, 6.677], [12.692, 9.582, 11.579], [4.402, 13.606, 1.162], [7.58, 12.905, 10.633], [4.538, 6.22, 14.208], [1.209, 8.15, 5.849], [1.309, 11.257, 9.448], [2.473, 11.175, 3.016]], "Te": [[3.872, 2.787, 8.278], [7.187, 5.008, 7.206], [2.398, 3.417, 10.526], [1.804, 14.445, 11.534], [3.375, 8.795, 11.692], [10.077, 12.772, 3.348], [1.109, 4.468, 13.901], [0.16, 4.393, 7.028], [6.632, 8.313, 9.991], [14.158, 6.715, 10.612], [9.981, 4.733, 10.821], [9.358, 1.949, 5.838], [4.767, 11.307, 11.613], [1.76, 0.761, 3.975], [5.885, 1.57, 5.236], [12.129, 13.696, 10.384], [3.399, 6.845, 8.457], [9.258, 8.851, 2.334], [11.617, 3.156, 6.94], [0.263, 1.206, 14.297], [7.506, 2.212, 13.228], [11.09, 14.106, 13.956], [0.026, 5.48, 2.943], [0.599, 11.924, 11.846], [12.253, 1.022, 2.998], [5.162, 1.039, 12.362], [0.123, 13.161, 0.678], [0.639, 0.745, 7.999]]}}, "structure_relaxed_by_dft": {"cubic_cell_side_angstrom": 14.562, "positions_angstrom": {"Ge": [[10.418, 5.348, 5.468], [7.979, 11.921, 8.309], [11.257, 2.708, 11.917], [10.549, 10.963, 12.695], [13.44, 1.456, 5.915], [9.296, 14.134, 1.239], [5.315, 13.483, 5.961], [1.181, 7.194, 12.819], [13.811, 12.85, 4.351], [6.48, 9.988, 7.976], [14.054, 0.904, 10.339], [13.864, 12.845, 7.896], [12.411, 1.571, 0.481], [3.191, 4.686, 0.91], [7.646, 3.393, 11.016], [5.083, 4.947, 8.9], [9.641, 7.662, 14.282], [5.141, 7.709, 1.457], [3.864, 2.267, 3.712], [1.297, 5.566, 9.364], [3.804, 11.689, 9.287], [2.529, 5.617, 3.063], [10.018, 0.495, 11.524], [8.154, 7.272, 8.115], [7.424, 7.047, 2.093], [6.19, 0.098, 10.088], [14.179, 9.96, 5.95], [10.763, 9.444, 7.004], [2.352, 13.404, 2.163], [12.791, 9.013, 13.855], [8.287, 11.283, 2.37], [10.085, 2.435, 3.431], [2.914, 10.702, 13.34], [5.649, 6.53, 5.437], [4.721, 11.342, 2.053], [14.181, 6.41, 5.4]], "Se": [[13.42, 3.11, 10.929], [12.014, 7.275, 5.114], [0.469, 8.72, 0.003], [8.373, 1.687, 1.894], [7.494, 8.671, 6.203], [10.443, 7.339, 8.436], [0.968, 11.951, 6.071], [7.256, 5.513, 3.85], [10.878, 4.627, 3.13], [7.757, 12.478, 0.357], [5.339, 9.834, 0.297], [4.392, 2.668, 1.384], [12.878, 10.542, 4.084], [3.562, 7.804, 3.243], [11.414, 3.516, 14.208], [4.253, 10.428, 7.278], [13.058, 9.698, 7.999], [5.935, 5.041, 11.128], [4.416, 13.957, 8.533], [11.846, 6.859, 14.221], [7.527, 1.859, 9.152], [8.881, 9.058, 12.629], [8.233, 5.83, 0.197], [10.123, 11.17, 8.793], [6.33, 11.014, 3.767], [12.222, 13.781, 6.157], [11.61, 10.655, 0.487], [3.419, 4.353, 4.879], [7.746, 13.397, 6.494], [12.547, 9.779, 11.656], [4.557, 13.562, 1.222], [7.757, 12.924, 10.473], [4.621, 6.152, 14.303], [1.191, 8.178, 5.738], [1.457, 11.277, 9.373], [2.546, 11.141, 2.966]], "Te": [[3.766, 2.792, 8.37], [7.152, 4.934, 7.278], [2.395, 3.492, 10.639], [1.829, 0.088, 11.441], [3.217, 8.533, 11.87], [10.177, 12.85, 3.308], [1.08, 4.677, 13.889], [14.48, 4.614, 7.302], [6.623, 8.317, 9.947], [14.098, 6.918, 10.759], [9.855, 4.717, 10.953], [9.364, 1.91, 5.857], [4.957, 11.302, 11.566], [1.701, 0.74, 3.848], [5.857, 1.509, 5.176], [12.124, 13.748, 10.354], [3.4, 6.884, 8.464], [9.446, 8.821, 2.167], [11.552, 3.209, 7.027], [0.316, 1.288, 14.32], [7.382, 2.064, 13.24], [11.112, 14.128, 13.85], [14.536, 5.394, 3.017], [0.875, 12.059, 11.763], [12.22, 0.986, 3.02], [5.058, 0.947, 12.287], [0.306, 13.19, 0.512], [0.628, 0.812, 7.976]]}}, "run_times": ["melt and quench on a learned NEP in LAMMPS, and an anneal on PET-MAD-S 1.6, 6 runs (100 atoms): 686 to 739 s each on 4 vCPUs (Intel Xeon).", "r²SCAN+rVV10 relaxation in VASP, 6 runs (100 atoms): 507 to 1,423 s each on 16 vCPUs (AMD EPYC, Intel Xeon).", "r²SCAN response to a field in VASP, 4 runs (100 atoms): 1,499 to 2,865 s each on 16 vCPUs (AMD EPYC, Intel Xeon).", "r²SCAN+rVV10 force constants in VASP, 4 runs (100 atoms): 507 to 1,142 s each on 16 vCPUs (AMD EPYC, Intel Xeon).", "r²SCAN+rVV10 elastic constants in VASP, 6 runs (100 atoms): 715 to 1,315 s each on 16 vCPUs (AMD EPYC, Intel Xeon).", "HSE06 levels in VASP, 4 runs (100 atoms): 202 to 286 s each on 16 vCPUs (AMD EPYC, Intel Xeon).", "r²SCAN optical spectrum in VASP, 4 runs (100 atoms): 506 to 719 s each on 16 vCPUs (AMD EPYC)."]}